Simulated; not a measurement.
{"formula": "Nb2VRh5", "space_group": "Pbam", "property": "electric field gradients and quadrupole couplings", "method": {"name": "r²SCAN", "program": "dft", "known_error": "In our tests on 74 crystals, none a known magnet or with a U, 83 quadrupole couplings lay typically 10% from the measured ones, but small ones can be far off, and in four salts with nearly degenerate d orbitals Fe's Mössbauer splittings were mostly 1.6 to 3 times too large."}, "notes": ["The gradients are for atoms at rest. Vzz is the tensor's principal value of largest size. A coupling is the size of eQVzz/h, for the isotope's tabulated quadrupole moment Q (Stone, IAEA, INDC(NDS)-0833, 2021). A site's number counts its element's sites in the structure's order.", "The remaining notes are on the crystal's structure and ground state.", "r²SCAN can give a metal moments that are too large, or that the real one lacks, and can choose the wrong order."], "caution": "Some of these results are doubtful; see the notes after them.", "structure": {"cell": {"a": 5.487, "b": 10.951, "c": 3.895}, "sites": [["Nb", "4g", 0.2155, 0.3658, 0], ["V", "2b", 0, 0, 0.5], ["Rh", "2d", 0, 0.5, 0.5], ["Rh", "4g", 0.2242, 0.1168, 0], ["Rh", "4h", 0.0304, 0.7528, 0.5]], "relaxed_in": "r²SCAN", "starting_structure": "a calculated one from the Alexandria database"}, "values": {"sites": {"Nb": {"Vzz_1e21_V_per_m2": -1.16, "asymmetry": 0.54, "Vzz_axis": "at 47° to its shortest bond (to Rh)", "isotope": "93Nb", "quadrupole_coupling_size_MHz": 8.99, "highest_NQR_line_MHz": 1.46}, "V": {"Vzz_1e21_V_per_m2": -2.01, "asymmetry": 0.87, "isotope": "51V", "quadrupole_coupling_size_MHz": 2.53, "highest_NQR_line_MHz": 0.498}, "Rh1": {"Vzz_1e21_V_per_m2": -4.0, "asymmetry": 0.92}, "Rh2": {"Vzz_1e21_V_per_m2": -2.58, "asymmetry": 0.88}, "Rh3": {"Vzz_1e21_V_per_m2": -4.17, "asymmetry": 0.51}}}, "ground_state": {"method": "r²SCAN", "program": "dft", "energy_above_hull_meV_per_atom": 11, "magnetic_order": "antiferromagnetic"}, "notes_on_the_results": {"notes": ["At Nb, a coarser mesh of k-points changes the gradient by 6%.", "By Löwdin's projections, Nb's d orbitals hold 4.15 electrons, and dxy + dx²−y² − (dxz + dyz)/2 − dz² is +0.01, with z along the axis of Vzz. These counts move charge from anions to cations, so they compare only between sites with like neighbours, and to about 0.03 electron. A positive imbalance makes Vzz more positive, but uneven p orbitals, which aren't counted, often outweigh it.", "At V, Rh1, Rh2 and Rh3, a coarser mesh of k-points may change the gradient by up to a quarter, or by 0.04 × 10²¹ V/m² where it is small.", "The gradients are those of the magnetic state, whose order, uneven filling of the orbitals or slight distortion can give a site a gradient or an asymmetry that the structure's symmetry forbids. Where it makes a site's atoms differ, the largest is given. Vzz runs from −1.16 to −1.07 at Nb. An NQR line leaves out the hyperfine field of that order, which would split it.", "Where the asymmetry is near 1, Vzz's sign and axis say little."]}, "run_times": {"this_property": ["r²SCAN single point with electric field gradients, 2 runs (32 atoms, spin-polarised): 3.6 min (108 k-points) and 11 min (240 k-points) on 16 vCPUs (Intel Xeon).", "r²SCAN single point (32 atoms, 240 k-points, spin-polarised): 5.0 min on 16 vCPUs (AMD EPYC).", "Together these used 5.3 vCPU-hours."]}}